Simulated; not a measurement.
{"formula": "Ni4Pd2Pt3", "space_group": "C2/m", "property": "electric field gradients and quadrupole couplings", "method": {"name": "r²SCAN", "program": "our DFT code", "known_error": "These runs use our DFT code's usual PAW data, as the ground state did."}, "notes": ["The gradients are for atoms at rest. Vzz is the tensor's principal value of largest size. A coupling is the size of eQVzz/h, for the isotope's tabulated quadrupole moment Q (Stone, IAEA, INDC(NDS)-0833, 2021). A site's number counts its element's sites in the structure's order.", "Spin–orbit coupling is left out, which can move the gradients at and beside Pt. In our tests it moved some heavy elements' by next to nothing, and Bi's in Bi₂Se₃ by over half.", "The gradients are those of the magnetic state, whose order, uneven filling of the orbitals or slight distortion can give a site a gradient or an asymmetry that the structure's symmetry forbids. Where it makes a site's atoms differ, the largest is given. An NQR line leaves out the hyperfine field of that order, which would split it.", "The remaining notes are on the crystal's structure and ground state.", "r²SCAN can give a metal moments that are too large, or that the real one lacks, and can choose the wrong order."], "caution": "Some of these results are doubtful; see the notes after them.", "values": {"sites": {"Ni1": {"Vzz_1e21_V_per_m2": -2.67, "asymmetry": 0.09, "isotope": "61Ni", "quadrupole_coupling_size_MHz": 10.5, "highest_NQR_line_MHz": 5.23}, "Ni2": {"Vzz_1e21_V_per_m2": 2.14, "asymmetry": 0.49, "isotope": "61Ni", "quadrupole_coupling_size_MHz": 8.4, "highest_NQR_line_MHz": 4.36}, "Pd": {"Vzz_1e21_V_per_m2": -1.2, "asymmetry": 0.45, "isotope": "105Pd", "quadrupole_coupling_size_MHz": 19.1, "highest_NQR_line_MHz": 5.52}, "Pt1": {"Vzz_1e21_V_per_m2": -5.73, "asymmetry": 0.94, "Vzz_axis": "at 52° to its shortest bond (to Ni)"}, "Pt2": {"Vzz_1e21_V_per_m2": -2.84, "asymmetry": 0.87, "Vzz_axis": "towards a neighbouring Pt"}}}, "structure": {"cell": {"a": 11.199, "b": 3.747, "c": 6.027, "beta": 107.87}, "sites": [["Ni", "4i", 0.1105, 0, 0.6742], ["Ni", "4i", 0.3298, 0, 0.9948], ["Pd", "4i", 0.2294, 0, 0.3234], ["Pt", "2a", 0, 0, 0], ["Pt", "4i", 0.4497, 0, 0.6699]], "relaxed_in": "r²SCAN", "starting_structure": "a calculated one from the Alexandria database"}, "ground_state": {"method": "r²SCAN", "program": "our DFT code", "energy_above_hull_meV_per_atom": 59, "magnetic_order": "ferromagnetic"}, "notes_on_the_results": {"notes": ["By Löwdin's projections in our DFT code, Pt1's d orbitals hold 8.99 electrons, and dxy + dx²−y² − (dxz + dyz)/2 − dz² is +0.03, with z along the axis of Vzz; Pt2's d orbitals hold 9.03 electrons, and dxy + dx²−y² − (dxz + dyz)/2 − dz² is +0.05, with z along the axis of Vzz. These counts move charge from anions to cations, so they compare only between sites with like neighbours, and to about 0.03 electron. A positive imbalance makes Vzz more positive, but uneven p orbitals, which aren't counted, often outweigh it.", "The gradient at Pd, Pt1 and Pt2 is what is left of large parts that cancel. In our repeats of gradients over 0.3 × 10²¹ V/m² that passed our other checks, our DFT code's and VASP's sizes differed by over a quarter at 3 of 36 sites of Pd.", "The gradient at Ni1 and Ni2 is less sure than the known error says. In our repeats of gradients over 0.3 × 10²¹ V/m² that passed our other checks, our DFT code's and VASP's sizes differed by over a quarter at 17 of 48 sites of Ni, against 4% of the sites of most other elements.", "At Ni1, Ni2 and Pd, a coarser mesh of k-points may change the gradient by up to a quarter, or by 0.04 × 10²¹ V/m² where it is small.", "We haven't compared a gradient at Pt1 and Pt2 with measurement, so the known error doesn't cover it.", "Where the asymmetry is near 1, Vzz's sign and axis say little."]}, "run_times": {"this_property": ["Our DFT code, r²SCAN single point with electric field gradients (9 atoms, 3,388 k-points, spin-polarised): 9.1 min on 16 vCPUs (Intel Xeon).", "Our DFT code, r²SCAN single point with electric field gradients on a coarser k-mesh as a check (9 atoms, 1,617 k-points, spin-polarised): 3.8 min on 16 vCPUs (Intel Xeon).", "Our DFT code, r²SCAN single point (9 atoms, 784 k-points, spin-polarised): 2.1 min on 16 vCPUs (AMD EPYC).", "Together these used 4.0 vCPU-hours."]}}